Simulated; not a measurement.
{"formula": "Rh7Ir5", "space_group": "Cmmm", "property": "electric field gradients and quadrupole couplings", "method": {"name": "r²SCAN", "program": "dft", "known_error": "These runs use's own PAW data, which differ from the ground state's."}, "notes": ["The gradients are for atoms at rest. Vzz is the tensor's principal value of largest size. A coupling is the size of eQVzz/h, for the isotope's tabulated quadrupole moment Q (Stone, IAEA, INDC(NDS)-0833, 2021). A site's number counts its element's sites in the structure's order.", "Spin–orbit coupling is left out, which can move the gradients at and beside Ir. In our tests it moved some heavy elements' by next to nothing, and Bi's in Bi₂Se₃ by over half."], "caution": "Some of these results are doubtful; see the notes after them.", "structure": {"cell": {"a": 5.397, "b": 16.198, "c": 3.819}, "sites": [["Rh", "2a", 0, 0, 0], ["Rh", "4i", 0, 0.1679, 0], ["Rh", "8q", 0.2485, 0.4171, 0.5], ["Ir", "2b", 0.5, 0, 0], ["Ir", "4f", 0.25, 0.25, 0.5], ["Ir", "4i", 0, 0.3341, 0]], "relaxed_in": "r²SCAN", "starting_structure": "a calculated one from the Alexandria database"}, "values": {"sites": {"Rh1": {"Vzz_1e21_V_per_m2": null}, "Rh2": {"Vzz_1e21_V_per_m2": null}, "Rh3": {"Vzz_1e21_V_per_m2": null}, "Ir1": {"Vzz_1e21_V_per_m2": 2.92, "asymmetry": 0.48, "Vzz_axis": "along c", "isotope": "191Ir", "quadrupole_coupling_size_MHz": 57.6, "highest_NQR_line_MHz": 29.9}, "Ir2": {"Vzz_1e21_V_per_m2": -2.32, "asymmetry": 0.18, "Vzz_axis": "at 72° to its shortest bond (to Rh)", "isotope": "191Ir", "quadrupole_coupling_size_MHz": 45.8, "highest_NQR_line_MHz": 23.0}, "Ir3": {"Vzz_1e21_V_per_m2": -1.11, "asymmetry": 0.28, "Vzz_axis": "along b (along its bonds to Ir and Rh)", "isotope": "191Ir", "quadrupole_coupling_size_MHz": 21.9, "highest_NQR_line_MHz": 11.1}}}, "ground_state": {"method": "r²SCAN", "program": "dft", "energy_above_hull_meV_per_atom": 4, "magnetic_order": "none"}, "notes_on_the_results": {"notes": ["In 10²¹ V/m², Vzz comes out as +0.34 (asymmetry 0.16) at Rh1, −0.18 (asymmetry 0.42) at Rh2 and +0.34 (asymmetry 0.50) at Rh3. That isn't given as a value, since it changes much with the k-points.", "At Ir1, a coarser mesh of k-points changes the gradient by 7%.", "At Ir2, a coarser mesh of k-points changes the gradient by 8%.", "At Ir3, a coarser mesh of k-points changes the gradient by 12%.", "By Löwdin's projections in the DFT code, Ir1's d orbitals hold 7.81 electrons, and dxy + dx²−y² − (dxz + dyz)/2 − dz² is 0.00, with z along the axis of Vzz; Ir2's d orbitals hold 7.82 electrons, and dxy + dx²−y² − (dxz + dyz)/2 − dz² is +0.02, with z along the axis of Vzz; Ir3's d orbitals hold 7.84 electrons, and dxy + dx²−y² − (dxz + dyz)/2 − dz² is 0.00, with z along the axis of Vzz. These counts move charge from anions to cations, so they compare only between sites with like neighbours, and to about 0.03 electron. A positive imbalance makes Vzz more positive, but uneven p orbitals, which aren't counted, often outweigh it.", "The gradient at Ir1, Ir2 and Ir3 is less sure than the known error says."]}, "run_times": {"this_property": ["r²SCAN single point with electric field gradients (12 atoms, 1,056 k-points): 51 s on 4 vCPUs (Intel Xeon).", "r²SCAN single point with electric field gradients on a coarser k-mesh as a check (12 atoms, 486 k-points): 1.8 min on 4 vCPUs (Intel Xeon).", "r²SCAN single point (12 atoms, 486 k-points): 2.2 min on 4 vCPUs (Intel Xeon).", "Together these used 19 vCPU-minutes."]}}